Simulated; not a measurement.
{"formula": "Zn2MnSe3", "space_group": "Cc", "property": "magnetic ground state among collinear orders", "method": {"name": "r²SCAN", "program": "dft", "known_error": "On insulators without a U in our tests, it told rightly whether a magnet has a net moment or is an antiferromagnet in 124 of 135, missed measured ordered moments by 0.4 μB on average, and gave an order to 9 of 22 that really have none. Its competing phases and elements may have used one too. Put on one zero, their energies agreed within 0.13 meV per atom in nine of ten, but about one magnetic run in fifty ended in another state."}, "notes": ["The moments are spins alone, and a site's is that within a sphere whose radius is about 0.4 of its atom's shortest bond."], "caution": "Some of these results are doubtful; see the notes after them.", "structure": {"cell": {"a": 7.024, "b": 12.175, "c": 6.989, "beta": 109.31}, "sites": [["Zn", "4a", -0.0001, 0.0835, -0.0004], ["Zn", "4a", 0, 0.2474, 0.5], ["Mn", "4a", 0.0007, 0.4165, 0.9994], ["Se", "4a", 0.1184, 0.0822, 0.3721], ["Se", "4a", 0.1285, 0.2461, 0.8731], ["Se", "4a", 0.1297, 0.412, 0.3807]], "relaxed_in": "r²SCAN", "starting_structure": "a calculated one from the Alexandria database"}, "values": {"magnetic_order": "antiferromagnetic", "kind_of_order_is_decided_in_this_method": true, "net_moment_μB_per_formula_unit": 0.0, "site_moments_μB": {"Mn": [4.26, -4.26]}, "list_of_orders": [{"order": "the ground state's order (spins opposed in all of the Mn–Mn pairs at 4.07 Å and half at 5.72 Å)", "energy_meV_per_magnetic_atom": -44}, {"order": "spins opposed in all of the Mn–Mn pairs at 4.07 Å and none at 5.72 Å", "energy_meV_per_magnetic_atom": -44}, {"order": "spins opposed in all of the Mn–Mn pairs at 4.07 Å and all at 5.72 Å", "energy_meV_per_magnetic_atom": -43}, {"order": "spins opposed in half of the Mn–Mn pairs at 4.07 Å and half at 5.72 Å", "energy_meV_per_magnetic_atom": -25}, {"order": "parallel spins", "energy_meV_per_magnetic_atom": 0}]}, "ground_state": {"method": "r²SCAN", "program": "dft", "energy_above_hull_meV_per_atom": 10}, "notes_on_the_results": {"notes": ["By their coarse meshes of k-points, the list's energies can be several meV off.", "Spins are opposed in all of the Mn–Mn pairs at 4.04 Å and in half at 5.73 Å. The spins form alternating (1 1 −2) layers, 3.3 Å apart.", "This is the lowest state found from ten collinear starts. The list's distances and energies, per Mn, are from rougher runs with fewer k-points, on the structure relaxed from parallel spins. With the two compared states relaxed and with the full k-points, this state lies 46 meV per Mn below parallel spins. The list leaves out further states, from −24 up.", "Without a U, the gap in r²SCAN of a compound with moments on an open d shell can be several times too narrow."]}}